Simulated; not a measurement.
{"formula": "Ba2CaPd3O6", "space_group": "Fmmm", "property": "point defect", "of": {"defect": "Pd vacancy", "site": ["Pd", "16n", 0.1584, 0, 0.1516]}, "method": {"name": "r²SCAN supercell at one k-point, searched from several starting structures in PBEsol, corrected for its size, and set against HSE06's band edges", "program": "VASP 6.6.1, with our DFT code for the band edges and the permittivity, and pydefect 0.10.1 for the correction", "known_error": "This sort of defect wasn't checked systematically, but donors' levels deeper than 0.1 eV were 0.4 eV from measured ones on average, and anion vacancies' 0.6 eV, and localised holes were up to 0.8 eV too deep; formation energies were 0.5 eV off for Schottky and Frenkel pairs, nearly all in halides, and a like calculation of neutral oxygen vacancies was 0.8 eV off."}, "notes": ["At a charge of 0 or above, the vacancy's holes can bond the anions around it in many ways. So further starting structures brought those anions together, or moved one towards the empty site. The most promising new structures, if any, were also relaxed in r²SCAN, and count where it finds them clearly lower. A still lower one isn't ruled out.", "In such a compound of Pd, HSE06's gap may be too wide as well as too narrow, and the levels' depths err with it. The edges' error also passes into the formation energies of charged states, and of those with a shallow or localised carrier.", "The remaining notes are on the crystal's structure and ground state.", "In our tests on compounds of Rh, Ir, Pd, Pt or Au with oxygen or a halogen, the gap in r²SCAN was typically 30 to 50% narrower than HSE06's, which may itself be too wide."], "caution": "Some of these results are doubtful; see the notes after them.", "values": {"host_band_gap_eV": 3.06, "stable_charges": [0, -1, -2], "further_charges_may_be_stable": true, "transition_levels": [{"charges": "0/-1", "above_valence_band_eV": null, "below_conduction_band_eV": null}, {"charges": "-1/-2", "above_valence_band_eV": 0.74, "below_conduction_band_eV": 2.32, "kind": "hole localised at the defect"}], "formation_energy_with_fermi_level_at_valence_band_top_eV": {"0": null, "-1": 2.57, "-2": 3.31}, "formation_energy_with_fermi_level_in_mid_gap_eV": 0.25, "growth_for_these_energies": {"favours_the_defect": "most", "chemical_potentials_from_elements_at_0_K_eV": {"Pd": -0.21}, "in_equilibrium_with": ["solid CaPd₃O₄ from the Materials Project", "solid Ba₃CaPdO₆ (structure by analogy)", "solid Ba₄Pd₃O₉ (structure by analogy)"]}, "opposite_growth": {"chemical_potentials_from_elements_at_0_K_eV": {"Pd": 0.0}, "in_equilibrium_with": ["elemental Pd"], "adds_to_formation_energy_eV": 0.21}, "unpaired_electrons": {"-1": 1, "-2": 0}, "capture_of_a_carrier": {"charge_before": -1, "captures": "electron", "zero_phonon_line_eV": 2.32, "relaxation_energy_eV": 0.57, "mean_phonon_energy_meV": 56, "huang_rhys_factor": 10.1, "classical_barrier_to_nonradiative_capture_eV": 1.34, "emission_peak_if_radiative_eV": 1.75, "emission_width_at_300_K_eV": 0.47}}, "structure": {"cell": {"a": 8.768, "b": 11.472, "c": 15.015}, "sites": [["Ba", "8f", 0.25, 0.25, 0.25], ["Ba", "8h", 0, 0.2319, 0], ["Ca", "8i", 0, 0, 0.3291], ["Pd", "8g", 0.3257, 0, 0], ["Pd", "16n", 0.1584, 0, 0.1516], ["O", "16m", 0, 0.1175, 0.1947], ["O", "32p", 0.1875, 0.1171, 0.3986]], "relaxed_in": "r²SCAN", "starting_structure": "a measured one from the Crystallography Open Database"}, "ground_state": {"method": "r²SCAN", "program": "our DFT code", "energy_above_hull_meV_per_atom": 0, "magnetic_order": "none"}, "notes_on_the_results": {"notes": ["Charges from +2 to −2 were calculated, in a supercell of 96 atoms whose images lie 11.5 Å apart. There, at one mean-value k-point, away from Γ, VASP relaxed 28 defect structures with PBEsol, and then, with r²SCAN, the best at each charge that the defect held. A relaxation stops, often at its first step in the second functional, once it is predicted to gain under 4 meV more in the first or 8 meV in the second, and that gain is counted. One that runs out of steps may have up to 50 meV left. The size correction (after Kumagai and Oba) uses a static permittivity of 12 to 67 by axis. Of two sites it is on the one that is lowest at a charge of −2, by 0.36 eV in PBEsol. Its other charges were started only there, and on another site its levels may differ.", "Aligned by the mean electrostatic potential, HSE06's valence-band top lies 0.81 eV below r²SCAN's, and its conduction-band bottom 0.57 eV above r²SCAN's, whose gap is 1.68 eV with the supercell's settings. Unless it is said below, a deep level stays put while those edges move, so its depth changes by that edge's shift.", "The level (0/−1) isn't given: a further hole may well be held like the one before it, but this method can't show how deeply. At the level (−1/−2) the hole is localised on a single Pd (one with 4 O neighbours). Its energy is taken from the orbital that it empties, in the distorted cell with that orbital filled, since r²SCAN would spread it out, and moves with the valence-band top from r²SCAN to HSE06. It isn't known whether the defect can turn positive.", "At a charge of −2, its 4 nearest O (at first 2.04 Å away) move about 0.2 Å outwards. At a charge of −1 the defect has the localised hole. 52% of its orbital is on one Pd, with 28% in all on two O nearby. The Pd's 4 bonds to O, of 2.01 to 2.10 Å, shorten by between 0.04 and 0.08 Å. Farther out, two Ba at 3.54 Å move most, by 0.13 Å.", "At a charge of −1 the defect can capture an electron from the conduction-band bottom, which frees 2.32 eV. The atoms then move, by 2.8 amu^½ Å in mass-weighted distance, and give 0.57 eV to phonons, so the emission peaks at 1.75 eV. Of that relaxation, 0.20 eV is the correction for the cell's size, mostly for the ions' polarisation beyond it. The motion and its forces are only those within the cell. By the forces that set off that motion, the phonons' mean energy is 56 meV, and so the Huang–Rhys factor is 10. That makes the band 0.42 eV wide at half its height in the cold, and 0.47 eV at 300 K. The two states' parabolas cross 1.3 eV up, which is the classical barrier to capture without light. Any error in HSE06's gap passes into these energies. Stiff modes rule the phonons' mean energy, so the Huang–Rhys factor is a lower bound. The electron is taken from its band's edge, though by this method it first traps itself in this crystal, by 0.82 eV, which would lower the zero-phonon line by as much. In our tests in GaN, this method's emission peaks were 0.15 to 0.9 eV too low.", "These further numbers aren't settled. By r²SCAN's own states, at +2, 0, −1 and −2, without the trapped one, the metastable (0/−1) lies 0.95 eV below the conduction-band bottom.", "By this method a hole also traps itself in the perfect crystal, by perhaps 0.30 eV, so no more than the rest of its depth binds it to the defect.", "These numbers aren't settled, and are only for information. With the Fermi level at the valence-band top, the formation energy came out at 2.50 eV or less at a charge of 0. A bound isn't a run's energy, but that of the next charge with a weakly bound carrier added.", "With the Fermi level at the valence-band top, the formation energy is 4.15 eV at a charge of +2. By these runs that charge is never stable, and in a larger cell the defect may not keep it.", "O₂ is taken as no richer than at 1000 K and 1 bar, and all else is at 0 K. With the Fermi level less than 1.41 eV below the conduction-band bottom its energy is below zero, so it would form until it had pushed the Fermi level back."]}, "run_times": {"this_property": ["Our DFT code, r²SCAN single point (24 atoms, 32 k-points): 20 s on 4 vCPUs (Intel Xeon).", "Our DFT code, HSE06 single point with band energies (24 atoms, 32 k-points, bands at 5 k-points): 2.7 min on 16 vCPUs (AMD EPYC).", "Our DFT code, r²SCAN single point with band energies (24 atoms, 63 k-points, bands at 4 k-points): 27 s on 4 vCPUs (Intel Xeon).", "Our DFT code, r²SCAN DFPT Γ-point phonons, permittivity and Born charges with their ground state (24 atoms, 45 k-points, further k-points of its own for the field's response): 1.9 min on 16 vCPUs (AMD EPYC).", "Our DFT code, r²SCAN DFPT Γ-point phonons with their ground state (24 atoms, 189 k-points): 3.7 min on 16 vCPUs (AMD EPYC).", "pydefect, finite-size charge corrections, 30 runs: 2 to 9 s each on 4 vCPUs, summing to 1.8 min.", "Its runs, timed or not, include those on the perfect crystal, and any on an element, but not those behind its hull of competing phases."]}}